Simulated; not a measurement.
{"step": "CH3NH2* → CH3NH* + H*", "face": "hexagonal MoSi₂(10-11)", "about": "Part of a network of reactions for the thermal atomic layer deposition of MoSi2 on itself. The slab was cut from the crystal at rev-vdW-DF2's lattice (a = 4.612, c = 6.600 Å), and is 6.8 Å thick, with its lowest 45% of atoms held and Si outermost. In rev-vdW-DF2 it had the lowest surface energy, by only 0.7%, of 24 endings of 6 low-index faces that aren't polar, each in its smallest cell, at chemical potentials midway between those of the film's equilibria with its two neighbouring solids. In rev-vdW-DF2's tests of this slab with Cl, CO and an adatom, a finer k-mesh than the energies' moved an energy of adsorption by up to 0.02 eV (1.5%), a wider cell (where the site was the same) by 0.02 eV (1.3%), and more held layers by 0.03 eV (2.0%), where the percentages are of those energies' mean size. The solid MoSi2 of a cycle's reactions is the usual form, against which this one's static energy is +0.028 eV an atom in rev-vdW-DF2. The film is taken to be this form of the crystal, though it may grow in another, or be amorphous.", "method": "Plane-wave PAW DFT in our DFT code. rev-vdW-DF2 made the structures and vibrations, from starts that learned potentials proposed, and r²SCAN+rVV10, optB88-vdW and RPBE are single points on those structures. optB88-vdW is close kin to rev-vdW-DF2, so their agreement shows little, and RPBE has no dispersion, so it binds large fragments too weakly. A star marks what is adsorbed. Each fragment is alone in its cell on a clean face, where a film that grows is crowded and rough. Energies are electronic, with no zero-point energy unless they say so. The slab is Mo18Si42, with its lowest 27 atoms held, in a cell of 1.07 nm² by 22.5 Å, with a dipole correction. Its k-mesh is 2×2 shifted for structures and 3×3 for energies, which are extrapolated from a Gaussian smearing of 0.2 eV. Each energy had a search for lower electronic states. rev-vdW-DF2's also tested for a magnet, and the other methods have spin only where it found one. Wavenumbers are with the slab held still, so by the reduced mass the stretch of a bond to one of its atoms is too low, by up to about half where that atom is much the lighter. Reactants and products are each at their lowest found, and apart, from runs that aren't among those timed here. Free molecules and solids were relaxed in rev-vdW-DF2 too, in cells and meshes of their own, and each method has one cutoff for them and the slab. Atoms count as bonded within 1.22 times the sum of their covalent radii plus 0.1 Å, and hollows of different stacking aren't told apart.", "search": "The learned potential PET-MAD began 18 scans and 40 guesses with the bonds half made, and refined the lowest, which it also tried at 24 other places. Another learned potential climbed from 32 copies of the lowest tops. DFT tried 4 of the lowest paths, and a lower one may exist. Moves between sites and conformers are taken to be faster than the step. One calculator jumped between all these structures, which is the likely cause of any warning on its trajectory's energy.", "known_errors": ["Against 15 barriers of small molecules on Ru, Rh, Ir and NiAl, derived from measurements (three are those of functionals that match molecular beams, one of them RPBE), the mean absolute error was 0.41 eV (46% of the mean size) in rev-vdW-DF2, 0.50 (55%) in r²SCAN+rVV10, 0.35 (39%) in optB88-vdW and 0.16 (18%) in RPBE. On average rev-vdW-DF2 put the 7 from the gas 0.56 eV (77%) too low, the 5 splittings on the surface 0.29 eV (31%) too low and the 3 recombinations 0.28 eV (22%) too high. In rev-vdW-DF2, 29 differences between them of over 0.2 eV (0.87 on average) were 58% off, and 86% had the right sign. So rev-vdW-DF2 missed our pass mark (0.2 eV and 25%, with differences under 50% off and 85% right in sign). RPBE met it. Trends between faces are barely tested. No measured case had a halogen, a precursor or a large ligand, or was on Mo or a silicide.", "A random 162 steps were searched again on PET-MAD alone, about three times as hard and from another seed. In rev-vdW-DF2 its top was over 0.1 eV lower (about 14% of a typical barrier) in 24, and that much higher in 11. Only 10 of the lower ones were converged saddles that lead to the products, and those were at most 0.5 eV lower.", "As a test of the program alone, VASP made r²SCAN+rVV10 single points on the same structures for 1099 steps of smaller fragments without spin. Its barriers differed from our DFT code's by a mean 0.004 eV (0.6% of their mean size), and by at most 0.03."], "outcome": "The top is a saddle that was converged on DFT's forces, with a negative curvature along its mode. DFT relaxations from its two sides gave the structures before and after it. Those could stop at 0.05 eV/Å, so either may be a shelf and no true minimum.", "top_above_the_reactants_eV": {"rev-vdW-DF2": 0.94, "r²SCAN+rVV10": 0.99, "optB88-vdW": 0.92, "RPBE": 1.0, "range": "0.08 eV, 8% of their mean size (0.07 eV without RPBE)"}, "top_above_the_free_molecule_eV": {"rev-vdW-DF2": -0.35, "r²SCAN+rVV10": -0.45, "optB88-vdW": -0.34, "RPBE": 0.36, "range": "0.81 eV, 216% of their mean size (0.11 eV without RPBE)", "signs": "differ, but only by RPBE's"}, "reaction_energy_eV": {"rev-vdW-DF2": -0.55, "r²SCAN+rVV10": -0.64, "optB88-vdW": -0.59, "RPBE": -0.33, "range": "0.31 eV, 59% of their mean size (0.09 eV without RPBE)", "signs": "agree"}, "rates": {"about": "By transition-state theory, at kT/h over the highest in free energy of the top and the two sides, with no tunnelling, diffusion or count of equivalent paths. Where two fragments meet, a constant is per site, and is to be multiplied by both coverages. The adsorbate's atoms vibrate harmonically on a rigid slab, with imaginary modes and those under 50 cm⁻¹ raised to that, which understates the entropy of what is loosely bound.", "°C": [200, 300, 400], "forward": {"rev-vdW-DF2_zero_point_change_to_the_top_eV": -0.22, "rev-vdW-DF2_prefactor_over_the_top_at_300_°C_per_s": "6.8e+12", "log10_rate_constant_per_s": {"rev-vdW-DF2": [5.1, 6.5, 7.5], "r²SCAN+rVV10": [4.6, 6.1, 7.1], "optB88-vdW": [5.3, 6.6, 7.6], "RPBE": [4.5, 6.0, 7.1], "range": [0.8, 0.6, 0.5], "range_without_RPBE": [0.7, 0.5, 0.5]}}, "backward": {"rev-vdW-DF2_zero_point_change_to_the_top_eV": -0.08, "rev-vdW-DF2_prefactor_over_the_top_at_300_°C_per_s": "3.3e+13", "log10_rate_constant_per_s": {"rev-vdW-DF2": [-1.6, 1.1, 3.0], "r²SCAN+rVV10": [-3.1, -0.2, 1.9], "optB88-vdW": [-1.9, 0.8, 2.8], "RPBE": [0.1, 2.5, 4.2], "range": [3.2, 2.7, 2.3], "range_without_RPBE": [1.5, 1.3, 1.1]}}, "from_the_gas": {"about": "Of an ideal gas that is trapped at every collision, and then either leaves or takes this step, on 15 sites a nm².", "collisions_per_site_and_s_at_10_Pa": [14000.0, 13000.0, 12000.0], "log10_chance_per_collision": {"rev-vdW-DF2": [-0.1, -0.3, -0.6], "r²SCAN+rVV10": [0.0, 0.0, -0.2], "optB88-vdW": [-0.1, -0.3, -0.6], "RPBE": [-6.8, -6.2, -5.8], "range": [6.8, 6.2, 5.6], "range_without_RPBE": [0.1, 0.3, 0.4]}}}, "in_rev-vdW-DF2": {"apart": {"CH3NH2*": "N to 1 Si", "CH3NH*": "N to 1 Mo and 1 Si", "H*": "H to 1 Mo and 1 Si"}, "along_the_path": {"before": {"eV_against_the_top_on_the_structures_mesh": -0.94, "parting_N5–H7_Å": 1.04, "bonded": "N to 1 Si"}, "top": {"eV_against_the_top_on_the_structures_mesh": 0.0, "parting_N5–H7_Å": 1.59, "bonded": "N to 1 Si; H to 1 Si"}, "after": {"eV_against_the_top_on_the_structures_mesh": -0.82, "parting_N5–H7_Å": 3.05, "bonded": "N to 1 Si; H to 1 Mo and 1 Si"}}, "at_the_top": {"bonds_to_the_slab_Å": {"N5–Si(s)": [1.82], "H7–Si(s)": [1.72]}, "own_bonds_Å": {"C1–H2": 1.1, "C1–H3": 1.1, "C1–H4": 1.1, "C1–N5": 1.47, "N5–H6": 1.03}, "bader_charge_e": -0.69, "bader_charges_e": {"C1": 0.31, "H2": 0.02, "H3": 0.03, "H4": 0.02, "N5": -1.32, "H6": 0.37, "H7": -0.1}, "work_function_eV": {"clean": 5.07, "with_it": 4.49}, "largest_move_of_a_slab_atom_Å": 0.33, "wavenumbers_cm-1": "1093i 81 107 139 252 341 505 686 810 1016 1043 1095 1202 1305 1398 1430 1450 2919 2981 3011 3363", "structure_Å": "C1 0.00 0.00 2.32; H2 0.14 -1.07 2.54; H3 -1.07 0.17 2.10; H4 0.28 0.59 3.21; N5 0.80 0.43 1.16; H6 1.80 0.48 1.37; H7 0.27 1.89 0.80; Si(s) 0.43 -0.25 -0.49; Si(s) -1.18 2.40 0.04"}}, "notes": ["No barrier was sought between the gas and its adsorbed state."], "run_times": ["a search for a fragment's poses with the learned potential PET-MAD (67 atoms): 195 s on 16 vCPUs (AMD EPYC).", "a search for a step's saddles with the learned potential PET-MAD (67 atoms): 497 s on 16 vCPUs (Intel Xeon).", "rev-vdW-DF2 search for a saddle and its ends in our DFT code, with the learned potential PET-MAD choosing the steps, 2 runs (67 atoms): 466 to 639 s each on 16 vCPUs (Intel Xeon).", "rev-vdW-DF2 relaxation of a slab in our DFT code (60 atoms): 35 s on 16 vCPUs (Intel Xeon).", "rev-vdW-DF2 single point on a slab in our DFT code, with a search for lower electronic states, 3 runs (60 to 67 atoms): 17 to 290 s each on 16 vCPUs (AMD EPYC, Intel Xeon).", "r²SCAN+rVV10 single point on a slab in our DFT code, with a search for lower electronic states, 2 runs (60 to 67 atoms): 61 to 160 s each on 16 vCPUs (AMD EPYC, Intel Xeon).", "optB88-vdW single point on a slab in our DFT code, with a search for lower electronic states, 2 runs (60 to 67 atoms): 44 to 101 s each on 16 vCPUs (Intel Xeon).", "RPBE single point on a slab in our DFT code, with a search for lower electronic states, 2 runs (60 to 67 atoms): 22 to 34 s each on 16 vCPUs (AMD EPYC, Intel Xeon).", "searches for saddles and their ends with a learned potential, and not DFT (67 atoms): 13 s on one shared H100.", "rev-vdW-DF2 force constants of an adsorbate by finite differences in our DFT code, 2 runs (67 atoms): 148 to 303 s each on 16 vCPUs (AMD EPYC, Intel Xeon)."]}